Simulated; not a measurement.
{"formula": "PbF2", "space_group": "Fm-3m", "property": "Bader charges", "method": {"name": "r²SCAN, with Bader's analysis of the density", "program": "our DFT code", "known_error": "In our tests on over 100 crystals, our DFT code's and VASP's mean charges of an element differed by 0.01 e in the median, and by about 0.3 e at most, in perchlorates, where our DFT code's match a calculation with all the electrons."}, "notes": ["A Bader charge is not an oxidation state: in a salt it's usually smaller, and in an alloy it also counts how the atoms share the space.", "Our own script averages the atoms' charges, and gives any maximum of the density on a bond between two like atoms of a non-metal or metalloid to those atoms.", "The values leave out spin–orbit coupling.", "The remaining notes are on the crystal's structure and ground state.", "Without spin–orbit coupling, the gap in r²SCAN of a halide of Tl or Pb is typically about 10% too narrow.", "With spin–orbit coupling a gap in r²SCAN is usually too narrow, so it needn't be nearer the real one than the gap without."], "structure": {"cell": {"a": 5.921}, "sites": [["Pb", "4a", 0, 0, 0], ["F", "8c", 0.25, 0.25, 0.25]], "relaxed_in": "r²SCAN", "starting_structure": "a measured one from the Crystallography Open Database"}, "values": {"mean_charges_e": {"Pb": 1.62, "F": -0.81}, "mean_basin_volumes_Å3": {"Pb": 21.0, "F": 15.1}}, "ground_state": {"method": "r²SCAN", "program": "our DFT code", "energy_above_hull_meV_per_atom": 0, "magnetic_order": "none"}, "run_times": {"this_property": ["Our DFT code, r²SCAN single point with Bader charges (3 atoms, 9×9×9 k-mesh): 2 s on 4 vCPUs (AMD EPYC)."]}}